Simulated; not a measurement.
{"formula": "SrCu5Ge2", "space_group": "Immm", "property": "plasma frequency and Fermi velocity", "method": {"name": "r²SCAN", "program": "The DFT code and BoltzTraP2 26.3.1", "known_error": "In our tests on 28 metals, its plasma frequencies missed the measured ones by 13% in the median and were mostly too high, most of all in the magnets Fe and FeSn, at 1.7 and 2.6 times the measured."}, "notes": ["BoltzTraP2 interpolated the bands from 698 irreducible k-points. The sums over the Fermi surface are at 300 K, without spin–orbit coupling. The plasma frequency is Drude's, unscreened. All electrons are taken to have one mean free path λ, which isn't calculated. Correlations that make electrons heavier are left out."], "values": {"plasma_frequency_eV": 5.28, "rms_fermi_velocity_1e5_m_per_s": 6.87, "resistivity_times_mean_free_path_1e-16_ohm_m2": 12.8, "lowest_plasma_frequency_eV": 4.74, "highest_plasma_frequency_eV": 5.56, "resistivity_times_mean_free_path_along_best_axis_1e-16_ohm_m2": 11.7, "resistivity_times_mean_free_path_along_worst_axis_1e-16_ohm_m2": 15.2}, "structure": {"cell": {"a": 4.046, "b": 6.761, "c": 9.437}, "sites": [["Sr", "2a", 0, 0, 0], ["Cu", "2d", 0.5, 0, 0.5], ["Cu", "8l", 0, 0.1769, 0.3592], ["Ge", "4j", 0.5, 0, 0.2518]], "relaxed_in": "r²SCAN", "starting_structure": "a calculated one from the Alexandria database"}, "ground_state": {"method": "r²SCAN", "program": "dft", "energy_above_hull_meV_per_atom": 109, "magnetic_order": "none"}, "notes_on_the_results": {"notes": ["The plasma frequency is 5.56 eV along b, 5.51 along a and 4.74 along c, with a root mean square of 5.28. On their own k-mesh, these sums have 0.36 states per eV and atom at the Fermi level.", "The resistivity times λ is 11.7 × 10⁻¹⁶ Ω m² along b, 12.0 along a and 15.2 along c, with a harmonic mean of 12.8."]}, "run_times": {"this_property": ["r²SCAN single point with band energies (8 atoms, 360 k-points, bands at 106 k-points): 11 s on 4 vCPUs (AMD EPYC).", "r²SCAN single point with band energies, 4 runs (8 atoms, 360 k-points): from 10 s (bands at 268 k-points) to 16 s (bands at 698 k-points) on 16 vCPUs (AMD EPYC), summing to 50 s.", "BoltzTraP2, band interpolation and Boltzmann transport, 3 runs (8 atoms, 5 bands): from 8 s (268 irreducible k-points) to 14 s (698 irreducible k-points) on 4 vCPUs (Intel Xeon), summing to 31 s.", "Together these used 16 vCPU-minutes."]}}